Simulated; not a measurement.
{"formula": "NiMn2O6", "space_group": "C2/m", "property": "refractive index and optical absorption", "method": {"name": "r²SCAN+U+rVV10 by independent particles, moved to HSE06's gap, without excitons, local fields, phonons or spin–orbit coupling", "program": "dft", "known_error": "In our test on pyrite, in which so large a shift was set by d levels, this method put the edge of absorption over 1 eV too high."}, "notes": ["In a magnet one shift for all transitions is crude, and those within an ion's own shell, which colour many such crystals, are missing. Local fields would lower the index and the absorption most for light polarised perpendicular to its layers. In our tests on four layered semiconductors, that index less the one within the layers was 0.2 to 0.6 too high, so a large birefringence may be half the real one, and a small one many times too small or of the wrong sign.", "The onsets share the error of HSE06's gap. In our tests on 44 magnetic insulators of 3d metals, HSE06 missed the measured gap, mostly an edge of absorption, by 0.7 eV on average, and was usually too wide.", "Coordinates of k are in the reciprocal axes of the conventional cell.", "The remaining notes are on the crystal's structure and ground state.", "In our tests on oxides, the gap in r²SCAN with a U missed measured ones by 0.5 eV on average, and was about as often too wide as too narrow.", "r²SCAN+U+rVV10 can choose the wrong magnetic order, or give one to a crystal that really has none."], "caution": "Some of these results are doubtful; see the notes after them.", "values": {"refractive_index_at_long_wavelengths": 2.64, "electronic_permittivity": 6.94, "refractive_index_at_589_nm": 2.86, "refractive_index_at_589_nm_by_polarisation": {"perpendicular to the ab plane": 2.39, "along a": 3.07, "along b": 3.07}, "birefringence_at_long_wavelengths": 0.576, "birefringence_at_589_nm": 0.689, "abbe_number": 8.2, "onset_of_direct_absorption_at_1_per_μm_eV": 2.94, "onset_above_band_gap_eV": 0.25, "onset_of_direct_absorption_at_10_per_μm_eV": 3.11, "direct_absorption_at_589_nm_per_μm": 0, "efficiency_of_an_ideal_solar_cell_0.5_μm_thick_by_direct_absorption_percent": 4.8}, "structure": {"cell": {"a": 4.906, "b": 8.498, "c": 8.946, "beta": 100.5}, "sites": [["Ni", "2a", 0, 0, 0], ["Ni", "2d", 0, 0.5, 0.5], ["Mn", "4g", 0, 0.3334, 0], ["Mn", "4h", 0, 0.1666, 0.5], ["O", "4i", 0.1355, 0, 0.3925], ["O", "4i", 0.2925, 0, 0.8923], ["O", "8j", 0.1285, 0.3357, 0.3922], ["O", "8j", 0.1999, 0.1644, 0.1077]], "relaxed_in": "r²SCAN+U+rVV10 (U = 2.4 eV on Ni and 1.7 eV on Mn)", "starting_structure": "a calculated one from the Alexandria database"}, "ground_state": {"method": "r²SCAN+U+rVV10", "program": "dft", "energy_above_hull_meV_per_atom": 146, "magnetic_order": "ferromagnetic", "kind_of_order_is_decided_in_this_method": false}, "notes_on_the_results": {"notes": ["The shift to HSE06's gap, of 1.22 eV, is probably set by d or f levels. It would then be false for the other transitions, and this spectrum far from the real one.", "Every transition is moved up by 1.22 eV, which makes the least direct gap 2.92 eV, as in HSE06. The band gap in HSE06 is 2.69 eV, and without phonons nothing is absorbed between the two.", "The transition across r²SCAN+U+rVV10's least direct gap, at a point near k = (0.18, 0.82, −0.09), is weak: its Kane energy 2|p|²/m is 0.11 eV, as a mean over polarisations. The first transition at that point whose mean Kane energy is 1 eV or more lies 1.62 eV higher.", "Some polarisation reaches 1 per μm at 2.92 eV, and at 3.02 eV all of them do, a spread of 0.10 eV. The first polarisation lies nearly perpendicular to the ab plane and the last at 3° from a, 84° apart.", "Up to 10 eV, the mean ε₂, smoothed by 0.1 eV, has peaks of 10 at 4.2 eV, 13 at 4.7 eV, 9.8 at 5.3 eV and 7.1 at 7.3 eV.", "Sunlight (AM1.5G) offers 4.1 mA/cm² above the band gap of 2.69 eV, of which a film 500 nm thick on a mirror, with no reflection at its front, absorbs 2.2 by direct transitions. With only the radiative loss of a perfect absorber with that gap, a film's efficiency would be 4.8%.", "If this gap lies between the filled and the empty d levels of Ni, HSE06 may overstate it, since in pyrite it sets such levels over 1 eV farther apart than GW does (Zhang and Jiang, 2021, Front. Chem. 9, 747972). The onsets would then be too high, and the index too low.", "The remaining notes are on the crystal's structure and ground state.", "The crystal's relaxation began in space group Cmce with 18 atoms in the primitive cell, and didn't keep that symmetry.", "Another structure of this formula, one built by analogy with a form of NiV₂O₆, in space group P-1, lies 25 meV per atom below the crystal."]}, "run_times": {"this_property": ["HSE06 single point with band energies (18 atoms, 45 k-points, bands at 11 k-points, spin-polarised): 29 s on 16 vCPUs (AMD EPYC).", "r²SCAN+U+rVV10 single point with independent-particle optics (18 atoms, 216 k-points, 108-point k-mesh for the optics, 165 bands, k·p interpolation between the k-points, spin-polarised): 82 s on 16 vCPUs (AMD EPYC).", "r²SCAN+U+rVV10 single point with independent-particle optics (18 atoms, 216 k-points, 1 k-point for the optics, 55 empty bands, spin-polarised): 58 s on 16 vCPUs (AMD EPYC).", "Together these used 45 vCPU-minutes."]}}